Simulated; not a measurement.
{"formula": "C10H12CdN4O4", "space_group": "P-1", "property": "point defect", "of": {"defect": "N vacancy", "site": ["N", "2i", 0.2334, 0.1225, 0.2355]}, "method": {"name": "HSE06 supercell at one k-point, with the atoms held where r²SCAN+rVV10 left them after a search in PBEsol, and corrected for its size", "program": "VASP 6.6.1, with our DFT code for the band gap and the permittivities, and pydefect 0.10.1 for the correction", "known_error": "Seven anion vacancies' levels were 0.5 eV from measured ones on average."}, "notes": ["Charges from +3 to −3 were calculated, in a supercell of 93 atoms whose images lie 9.7 Å apart. There, at one mean-value k-point, away from Γ, VASP relaxed 14 defect structures with PBEsol, and then, with r²SCAN+rVV10, the best at each charge that the defect held. A relaxation stops, often at its first step in the second functional, once it is predicted to gain under 4 meV more in the first or 8 meV in the second, and that gain is counted. One that runs out of steps may have up to 50 meV left. The size correction (after Kumagai and Oba) uses a static permittivity of 3.1 to 4.7 by axis. Of two sites it is on the one that is lowest at a charge of +1, by 0.04 eV in PBEsol. Its other charges were started only there, and on another site its levels may differ.", "Only the nearest neighbours are listed, so longer bonds may be left out.", "The remaining notes are on the crystal's structure and ground state.", "The gap in r²SCAN+rVV10 is typically 20 to 30% too narrow, by our tests."], "caution": "Some of these results are doubtful; see the notes after them.", "structure": {"cell": {"a": 5.011, "b": 6.731, "c": 10.36, "alpha": 74.21, "beta": 84.81, "gamma": 68.72}, "sites": [["Cd", "1a", 0, 0, 0], ["C", "2i", 0.0427, 0.0159, 0.4304], ["C", "2i", 0.0324, 0.0615, 0.669], ["C", "2i", 0.2157, 0.133, 0.3636], ["C", "2i", 0.3647, 0.319, 0.9058], ["C", "2i", 0.456, 0.4723, 0.7907], ["O", "2i", 0.133, 0.2934, 0.8931], ["O", "2i", 0.4786, 0.7725, 0.9891], ["N", "2i", 0.0842, 0.0047, 0.2141], ["N", "2i", 0.2334, 0.1225, 0.2355], ["H", "2i", 0.1632, 0.1607, 0.6626], ["H", "2i", 0.3289, 0.6403, 0.7959], ["H", "2i", 0.3246, 0.2211, 0.3983], ["H", "2i", 0.3483, 0.1813, 0.1542], ["H", "2i", 0.3183, 0.5534, 0.2013], ["H", "2i", 0.5922, 0.5469, 0.3049]], "relaxed_in": "r²SCAN+rVV10", "starting_structure": "a measured one from the Crystallography Open Database"}, "values": {"host_band_gap_eV": 4.93, "stable_charges": [1, 0, -1], "transition_levels": [{"charges": "+1/0", "above_valence_band_eV": 0.73, "below_conduction_band_eV": 4.2}, {"charges": "0/-1", "above_valence_band_eV": 2.51, "below_conduction_band_eV": 2.42}]}, "ground_state": {"method": "r²SCAN+rVV10", "program": "our DFT code", "energy_above_hull_meV_per_atom": 179, "magnetic_order": "none"}, "notes_on_the_results": {"notes": ["VASP then ran HSE06 on three of the defect's structures and on the perfect cell, with the atoms held. Those are the states that were stable in r²SCAN or might become so, and the hybrid hasn't tested any other charge. The valence-band top is the perfect cell's highest level, moved by r²SCAN's step from its k-point to the true top, and the gap of 4.9 eV is HSE06's by our DFT code.", "As the Fermi level rises through the gap, the defect's charge goes from +1 to 0, then −1. (+1/0) lies 0.73 eV above the valence-band top and 4.20 eV below the conduction-band bottom. (0/−1) lies 2.51 eV above the valence-band top and 2.42 eV below the conduction-band bottom.", "Counting from the valence-band top, the study from r²SCAN+rVV10's energies, in the same gap, has (+1/0) at 0.39 eV; (0/−1) at 2.51 eV.", "At a charge of +1, its nearest H (at first 1.05 Å away) moves about 0.6 Å outwards, and 4 atoms have between them formed 1 H–O bond of 1.01 Å and 1 C–N bond of 1.56 Å. At a charge of 0, with one unpaired electron and 72% of the atoms' spin on one N, one H atom nearby moves 1.4 Å, into the empty site, and then has 1 C at 1.09 Å, while one other H atom moves 0.9 Å. At a charge of −1, one H atom nearby moves 1.6 Å, into the empty site, and then has 1 C at 1.09 Å, while 2 other H atoms move 0.9 Å.", "In the study in r²SCAN, the last hole at a charge of +1 is bound hardly more deeply, if at all, than one that traps itself in the perfect crystal, which gains 0.65 eV with its self-interaction avoided. So it may belong or pass to the host, and that charge may not be stable. HSE06 often makes so wide a gap too narrow, by a few tenths of an eV or, in the widest, by over 2 eV, so levels may lie further from one edge or both than is given, and one just inside the true gap may be missed.", "The remaining notes are on the crystal's structure and ground state.", "Its volume ends 7% smaller and its cell's b ends 7% shorter than in the measured structure from which it began. The calculation leaves out thermal and zero-point expansion."]}, "run_times": {"this_property": ["Our DFT code, r²SCAN single point (31 atoms, 30 k-points): 12 s on 4 vCPUs (AMD EPYC).", "Our DFT code, r²SCAN single point (31 atoms, 144 k-points): 13 s on 16 vCPUs (AMD EPYC).", "Our DFT code, r²SCAN single point with band energies, 2 runs (31 atoms, 30 k-points): 7 s (bands at 29 k-points) and 16 s (bands at 129 k-points) on 16 vCPUs (AMD EPYC).", "Our DFT code, HSE06 single point with band energies (31 atoms, 24 k-points, bands at 1 k-point): 2.2 min on 16 vCPUs (Intel Xeon).", "Our DFT code, r²SCAN single point with band energies (31 atoms, 72 k-points, bands at 4 k-points): 10 s on 16 vCPUs (Intel Xeon).", "Our DFT code, r²SCAN DFPT Γ-point phonons, permittivity and Born charges with their ground state (31 atoms, 30 k-points, further k-points of its own for the field's response): 81 s on 16 vCPUs (Intel Xeon).", "pydefect, finite-size charge corrections, 17 runs: 2 to 3 s each on 4 vCPUs, summing to 37 s.", "Its runs, timed or not, include those on the perfect crystal, and the semilocal search for the defect's structures."]}}